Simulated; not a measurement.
{"formula": "Cs8Sb2Te", "space_group": "Immm", "property": "Mössbauer parameters", "of": {"nucleus": "121Sb"}, "method": {"name": "r²SCAN+rVV10", "program": "dft", "known_error": "In our tests its isomer shifts missed 16 measured ones by 0.5 mm/s on average, and its quadrupole couplings missed 83 measured ones of various elements, three of them Sb's, by 10% in the median."}, "notes": ["The parameters are for atoms at rest. Velocities are for the γ ray of 37.13 keV. The coupling is eQVzz, for the ground level's tabulated quadrupole moment Q of −543 mb (Stone, IAEA, INDC(NDS)-0833, 2021).", "The isomer shift is against InSb, from the density at the nucleus by a straight line that is fitted to the measured shifts of 16 sites. In our tests that line put InSb itself at +0.47 mm/s, and not at zero. How well it ranks similar crystals hasn't been tested.", "Spin–orbit coupling is left out, which can move the gradients at and beside Sb and Te. In our tests it moved some heavy elements' by next to nothing, and Bi's in Bi₂Se₃ by over half.", "The remaining notes are on the crystal's structure and ground state.", "Without spin–orbit coupling, a narrow gap in r²SCAN+rVV10 of a compound of Sb, Te, Hg or Tl can be too wide as well as too narrow."], "values": {"sites": {"Sb": {"isomer_shift_mm_per_s": 0.82, "quadrupole_coupling_mm_per_s": 2.36, "Vzz_1e21_V_per_m2": -5.39, "asymmetry": 0.04, "Vzz_axis": "along a"}}}, "structure": {"cell": {"a": 6.312, "b": 9.122, "c": 18.987}, "sites": [["Cs", "4g", 0, 0.2759, 0], ["Cs", "4i", 0, 0, 0.1774], ["Cs", "8l", 0, 0.2332, 0.3476], ["Sb", "4j", 0.5, 0, 0.3184], ["Te", "2b", 0, 0.5, 0.5]], "relaxed_in": "r²SCAN+rVV10", "starting_structure": "a calculated one from the Alexandria database"}, "ground_state": {"method": "r²SCAN+rVV10", "program": "dft", "energy_above_hull_meV_per_atom": 5, "magnetic_order": "none"}, "notes_on_the_results": {"notes": ["By Löwdin's projections, Sb's valence shell holds 1.61 s and 3.91 p electrons, of which the p orbital along the axis of Vzz holds 1.31 electrons, and the two across it 1.30 each on average. These counts move charge from anions to cations, so they compare only between sites with like neighbours, and to about 0.03 electron. In our tests an imbalance of under 0.2 electron followed the gradient poorly. In a few test crystals an s electron was worth about −19 mm/s of shift, and a p electron +1."]}, "run_times": {"this_property": ["r²SCAN+rVV10 single point with electric field gradients (11 atoms, 64 k-points): 45 s on 4 vCPUs (Intel Xeon).", "r²SCAN+rVV10 single point (11 atoms, 64 k-points): 54 s on 4 vCPUs (Intel Xeon).", "Together these used 6.6 vCPU-minutes."]}}